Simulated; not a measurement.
{"formula": "RbHg3Cl7", "space_group": "C2/m", "property": "Bader charges", "method": {"name": "r²SCAN+rVV10, with Bader's analysis of the density", "program": "our DFT code", "known_error": "In our tests on over 100 crystals, our DFT code's and VASP's mean charges of an element differed by 0.01 e in the median, and by about 0.3 e at most, in perchlorates, where our DFT code's match a calculation with all the electrons."}, "notes": ["Sites are numbered by element in the order of the structure's list, and are given only where an element's atoms differ by 0.05 e or more.", "A Bader charge is not an oxidation state: in a salt it's usually smaller, and in an alloy it also counts how the atoms share the space.", "Our own script averages the atoms' charges, and gives any maximum of the density on a bond between two like atoms of a non-metal or metalloid to those atoms.", "The values leave out spin–orbit coupling.", "The remaining notes are on the crystal's structure and ground state.", "The gap of a halide in r²SCAN+rVV10 is typically 25 to 35% too narrow, by our tests."], "values": {"mean_charges_e": {"Rb": 0.88, "Hg": 0.91, "Cl": -0.51}, "charges_of_unlike_sites_e": {"Cl1": -0.67, "Cl2": -0.47, "Cl3": -0.49}, "mean_basin_volumes_Å3": {"Rb": 28.3, "Hg": 22.1, "Cl": 29.0}}, "structure": {"cell": {"a": 8.682, "b": 10.779, "c": 6.401, "beta": 96.56}, "sites": [["Rb", "2a", 0, 0, 0], ["Hg", "2b", 0, 0.5, 0], ["Hg", "4h", 0, 0.2619, 0.5], ["Cl", "2c", 0, 0, 0.5], ["Cl", "4i", 0.3475, 0, 0.2788], ["Cl", "8j", 0.1612, 0.282, 0.2255]], "relaxed_in": "r²SCAN+rVV10", "starting_structure": "a calculated one from the Alexandria database"}, "ground_state": {"method": "r²SCAN+rVV10", "program": "our DFT code", "energy_above_hull_meV_per_atom": 23, "magnetic_order": "none"}, "run_times": {"this_property": ["Our DFT code, r²SCAN+rVV10 single point with Bader charges (11 atoms, 144 k-points): 11 s on 16 vCPUs (AMD EPYC)."]}}